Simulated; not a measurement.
{"formula": "Zr3TiBi4", "space_group": "Pmmn", "property": "relaxed structure and formation energy", "method": {"name": "r²SCAN+rVV10", "program": "dft"}, "notes": ["The values with spin–orbit coupling rest on a further run, with no atom moved and the spins started along c. All the others leave it out. In our tests on four compounds of Pb, formation energies lay 0.12 eV per atom below measured enthalpies on average without the coupling, and 0.03 below with it.", "The hull is built from a list of measured and predicted phases of these elements, in the same method. Most of those were relaxed by a learned potential and then loosely by DFT, which in a few left the potential's cell as it was.", "In our tests the cohesive energies of 22 transition metals missed by 0.4 eV per atom on average, and a compound carries its elements' errors in proportion.", "Without spin–orbit coupling, which lowers free atoms of Tl, Pb, Bi and Po, the cohesive energy is too high.", "The states at the Fermi level are averaged over about 0.1 eV.", "A label such as Zr1 counts that element's sites, in the structure's order.", "Our list of phases has no other structure of this formula, so none was compared.", "r²SCAN+rVV10 can give a metal moments that are too large, or that the real one lacks, and can choose the wrong order."], "caution": "Some of these results are doubtful; see the notes after them.", "values": {"formation_energy_eV_per_atom": -0.372, "energy_above_hull_meV_per_atom": 84, "cohesive_energy_eV_per_atom": 4.5, "band_gap_eV": 0.0, "states_at_fermi_level_per_eV_per_atom": 0.54, "unenhanced_sommerfeld_coefficient_mJ_per_K2_per_mol_of_atoms": 1.26, "density_g_per_cm3": 9.67, "volume_Å3_per_atom": 24.84, "magnetic_order": "antiferromagnetic", "kind_of_order_is_decided_in_this_method": true, "net_moment_μB_per_formula_unit": 0.0, "formation_energy_with_spin_orbit_eV_per_atom": -0.35, "band_gap_with_spin_orbit_eV": 0.0, "states_at_fermi_level_with_spin_orbit_per_eV_per_atom": 0.58, "dimensions_of_bonding": 3, "is_polar": false, "nearest_neighbours_Å": {"Ti–Bi": 2.93, "Zr–Bi": 2.98}, "neighbours": {"Zr1": "6 Bi at 2.98 to 3.29 Å, 2 Ti at 3.44 Å and 2 Zr at 3.44 Å", "Zr2": "6 Bi at 2.98 to 3.30 Å, 1 Ti at 3.43 Å and 3 Zr (2 at 3.43 and 1 at 3.44 Å)", "Ti": "6 Bi at 2.93 to 3.34 Å and 4 Zr (2 at 3.43 and 2 at 3.44 Å)", "Bi1": "4 Zr (2 at 2.99, 1 at 3.00 and 1 at 3.29 Å) and 2 Ti at 2.99 Å", "Bi2": "2 Ti at 2.95 and 3.34 Å and 4 Zr at 2.98 Å", "Bi3": "1 Ti at 2.93 Å and 5 Zr at 2.99 to 3.30 Å"}, "shortest_distances_of_other_pairs_Å": {"Bi–Bi": 3.59}, "lowest_mixture_of_other_formulas": [{"formula": "ZrBi", "space_group": "Cmcm", "share_of_atoms": 0.667, "formation_energy_eV_per_atom": -0.51, "structure_is_from": "the Materials Project"}, {"formula": "ZrTi6Bi6", "space_group": "P6/mmm", "share_of_atoms": 0.271, "formation_energy_eV_per_atom": -0.337, "structure_is_by_analogy": true}, {"formula": "ZrBi2", "space_group": "Pnnm", "share_of_atoms": 0.062, "formation_energy_eV_per_atom": -0.387, "structure_is_from": "the Materials Project"}], "energy_above_that_mixture_meV_per_atom": 84}, "structure": {"origin_choice": 2, "cell": {"a": 5.622, "b": 11.238, "c": 6.291}, "sites": [["Zr", "2a", 0.25, 0.25, 0.1581], ["Zr", "4e", 0.25, 0.4999, 0.8432], ["Ti", "2b", 0.25, 0.75, 0.1561], ["Bi", "2a", 0.25, 0.25, 0.6817], ["Bi", "2b", 0.25, 0.75, 0.6864], ["Bi", "4e", 0.25, 0.5055, 0.3194]], "relaxed_in": "r²SCAN+rVV10", "before_relaxation": {"source": "a calculated one from the Alexandria database", "space_group": "Pmmn", "origin_choice": 2, "cell": {"a": 5.532, "b": 11.052, "c": 6.62}, "sites": [["Zr", "2a", 0.25, 0.25, 0.1407], ["Zr", "4e", 0.25, 0.5005, 0.8622], ["Ti", "2b", 0.25, 0.75, 0.1307], ["Bi", "2a", 0.25, 0.25, 0.6768], ["Bi", "2b", 0.25, 0.75, 0.6803], ["Bi", "4e", 0.25, 0.5072, 0.3257]]}}, "notes_on_the_results": {"notes": ["DFT reaches this structure both by itself and after a learned potential has taken the relaxation's first steps. No distortion of lower symmetry was looked for, except any that an order of spins or orbitals brings, so the crystal may be unstable against one.", "The formation energy is relative to ω-Zr (lower in r²SCAN+rVV10 than its usual form), ω-Ti (lower in r²SCAN+rVV10 than its usual form) and rhombohedral Bi.", "In its magnetic order, a distortion shifts atoms by up to 0.02 Å, which is averaged out in the structure that is given."], "on_the_method": {"known_error": "On compounds with a large volume per atom in our tests, it missed measured formation enthalpies by 0.06 eV per atom and volumes by 1.7% on average. Its competing phases and elements may have used any of our builds. Put on one zero, their energies agreed within 0.13 meV per atom in nine of ten, but about one magnetic run in fifty ended in another state."}}, "run_times": {"relaxation_and_ground_state": ["The learned potential PET-MAD, first guess at the structure, which DFT may not use (16 atoms): 6 s on 4 vCPUs (AMD EPYC).", "r²SCAN+rVV10 single point, 2 runs (16 atoms, 24 k-points, spin-polarised): 28 to 31 s each on 4 vCPUs (Intel Xeon).", "r²SCAN+rVV10 single point, 19 runs: from 11 s (16 atoms, 100 k-points, light settings) to 4.4 min (32 atoms, 128 k-points, spin-polarised) on 16 vCPUs, summing to 15 min.", "r²SCAN+rVV10 relaxation, 6 runs (spin-polarised): from 57 s (16 atoms, 100 k-points, 6 steps) to 3.1 min (16 atoms, 108 k-points, 13 steps) on 16 vCPUs, summing to 10 min.", "r²SCAN+rVV10 single point with band energies (32 atoms, 128 k-points, bands at 120 k-points, spin-polarised): 3.5 min on 16 vCPUs (Intel Xeon).", "r²SCAN+rVV10 single point with density of states (32 atoms, 45 k-points, 360-point k-mesh for the density of states, spin-polarised): 99 s on 16 vCPUs (Intel Xeon).", "r²SCAN+rVV10+SOC single point with density of states (32 atoms, 45 k-points, 360-point k-mesh for the density of states): 10 min on 16 vCPUs (Intel Xeon).", "Together these used 11 vCPU-hours."]}}